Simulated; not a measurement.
{"formula": "Sr3In2P4", "space_group": "Pnnm", "property": "point defect", "of": {"defect": "Li on Sr's site", "site": ["Sr", "4g", 0.2883, 0.1985, 0]}, "method": {"name": "DD-RSH-CAM supercell at one k-point, with the atoms held where r²SCAN+rVV10 left them after a search in PBEsol, and corrected for its size", "program": "VASP 6.6.1, with our DFT code for the band gap and the permittivities, and pydefect 0.10.1 for the correction", "known_error": "Four deep acceptors' levels were 0.4 to 1.2 eV deeper than measured."}, "notes": ["Only the nearest neighbours are listed, so longer bonds may be left out.", "A shallow level's depth isn't the hybrid's own, since the model takes its mass and permittivity from the study in r²SCAN."], "caution": "Some of these results are doubtful; see the notes after them.", "structure": {"cell": {"a": 6.849, "b": 16.289, "c": 4.297}, "sites": [["Sr", "2a", 0, 0, 0], ["Sr", "4g", 0.2883, 0.1985, 0], ["In", "4g", 0.1341, 0.4146, 0], ["P", "4g", 0.2388, 0.5676, 0], ["P", "4g", 0.2453, 0.8339, 0]], "relaxed_in": "r²SCAN+rVV10", "starting_structure": "a calculated one from the Materials Project"}, "values": {"host_band_gap_eV": 1.43, "stable_charges": [0, -1], "transition_levels": [{"charges": "0/-1", "above_valence_band_eV": 0.02, "below_conduction_band_eV": 1.41, "kind": "shallow acceptor"}]}, "ground_state": {"method": "r²SCAN+rVV10", "program": "our DFT code", "energy_above_hull_meV_per_atom": 0, "magnetic_order": "none"}, "notes_on_the_results": {"notes": ["Charges from +1 to −1 were calculated, in a supercell of 72 atoms whose images lie 11.0 Å apart. There, at one mean-value k-point, away from Γ, VASP relaxed ten defect structures with PBEsol, and then, with r²SCAN+rVV10, the best at each charge that the defect held. A relaxation stops, often at its first step in the second functional, once it is predicted to gain under 4 meV more in the first or 8 meV in the second, and that gain is counted. One that runs out of steps may have up to 50 meV left. The size correction (after Kumagai and Oba) uses a static permittivity of 14.8 to 17.5 by axis. Of two sites it is on the one that is lowest at a charge of −1, by 0.04 eV in PBEsol. Its other charges were started only there, and on another site its levels may differ.", "VASP then ran DD-RSH-CAM on three of the defect's structures and on the perfect cell, with the atoms held. Those are the states that were stable in r²SCAN or might become so, and the hybrid hasn't tested any other charge. The valence-band top is the perfect cell's highest level, moved by r²SCAN's step from its k-point to the true top, and the gap of 1.4 eV is DD-RSH-CAM's by our DFT code. DD-RSH-CAM's share of exact exchange falls from 100% at short range to 12% at long range, which is the inverse of the crystal's electronic permittivity, and is half way between at 0.4 Å.", "As the Fermi level rises through the gap, the defect's charge goes from 0 to −1. (0/−1) is shallow: no deeper state of its hole was found, and a hydrogen-like model with a calculated band mass of 0.38 free-electron masses binds it by roughly 0.021 eV. No positive state was found to be stable in the gap (though the crossing (+1/−1) lies only 0.07 eV inside the valence band).", "Counting from the valence-band top, the study from r²SCAN+rVV10's energies, in HSE06's gap of 1.3 eV, has (0/−1) shallow, about 0.021 eV from the valence-band top by a hydrogen-like model.", "At a charge of −1, it has 3 P at 2.64 to 2.83 Å and 2 In at 3.17 Å, where Sr had 6 P at 3.03 to 3.69 Å and 3 In at 3.69 Å (of which 1 In is now 4.31 Å away and 3 P are now 3.61 to 4.20 Å away), and lies 0.7 Å off the site.", "In DD-RSH-CAM some of the charge is in a band at a charge of 0, so that state is left out.", "These further numbers aren't settled. A state at a charge of 0 isn't counted, since some of the charge is in a band. If it is counted, then by DD-RSH-CAM's own states, at +1, 0 and −1, (0/−1) lies 0.05 eV above the valence-band top. The energy of so spread a hole depends on the cell. At its one k-point, the perfect crystal's highest filled level lies 0.27 eV below the valence-band top, and the hole gains up to 0.17 eV by exchange with itself.", "The remaining notes are on the crystal's structure and ground state.", "Learned potentials relaxed some other structures of this formula and put them higher, and DFT didn't calculate them, so one may still be lower.", "At its size, the gap in r²SCAN+rVV10 is typically 20 to 40% too narrow, by our tests, and can be under half the real one."]}, "run_times": {"this_property": ["Our DFT code, r²SCAN DFPT permittivity and Born charges with their ground state (18 atoms, 48 k-points, 234-point k-mesh for the density and further k-points of its own for the field's response): 2.6 min on 16 vCPUs (AMD EPYC).", "Our DFT code, RPA@r²SCAN dielectric matrix at one q-point with its ground state (18 atoms, 2 k-points, 2,000 empty bands, 150 eV screening cutoff): 87 s on 16 vCPUs (AMD EPYC).", "Our DFT code, DD-RSH-CAM single point (18 atoms, 30 k-points): 1.7 min on 32 vCPUs (AMD EPYC).", "Our DFT code, DD-RSH-CAM's screened stand-in single point with band energies (18 atoms, 30 k-points, bands at 1 k-point): 2.1 min on 32 vCPUs (AMD EPYC).", "Our DFT code, r²SCAN single point, 2 runs (18 atoms): 14 s (24 k-points) and 25 s (84 k-points) on 4 vCPUs (AMD EPYC).", "Our DFT code, r²SCAN single point with band energies (18 atoms, 24 k-points, bands at 44 k-points): 10 s on 16 vCPUs (AMD EPYC).", "Our DFT code, r²SCAN single point with band energies (18 atoms, 24 k-points, bands at 4 k-points): 10 s on 4 vCPUs (AMD EPYC).", "Our DFT code, HSE06 single point (18 atoms, 30 k-points): 86 s on 32 vCPUs (AMD EPYC).", "Our DFT code, r²SCAN single point with band energies (18 atoms, 64 k-points, bands at 4 k-points): 21 s on 4 vCPUs (AMD EPYC).", "Our DFT code, r²SCAN DFPT Γ-point phonons, permittivity and Born charges with their ground state (18 atoms, 48 k-points, 234-point k-mesh for the density and further k-points of its own for the field's response): 3.0 min on 16 vCPUs (AMD EPYC).", "pydefect, finite-size charge corrections, 12 runs: 2 to 3 s each on 4 vCPUs (AMD EPYC), summing to 28 s.", "Its runs, timed or not, include those on the perfect crystal, and the semilocal search for the defect's structures."]}}